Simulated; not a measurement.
{"formula": "IrSiSe", "space_group": "P2_1/c", "property": "surface energy and band edges", "of": {"face": "(1 0 0)", "termination": "Se, with Ir at 0.68 Å beneath it as cut"}, "method": {"name": "r²SCAN on a slab, with HSE06 for the band edges that are marked so", "program": "dft", "known_error": "In our tests on ten faces, ionisation energies were on average 0.4 eV off in HSE06 and 0.8 in r²SCAN, and up to 1.1 and 1.7 too low (MgO), and seven faces' affinities 0.3 and 0.4 eV off on average, and up to 0.9 and 1.2; the surface energy is untested."}, "notes": ["The band edges are the crystal's own, and leave out the face's states in the gap.", "The cut breaks 10.8 Ir–Se (2.56 Å) bonds per nm², for the two new faces together.", "The slab is bare and stoichiometric. A learned potential (PET-OMat) chose its cut and starting positions, from which r²SCAN relaxed it, with its middle held. A reconstruction may have been missed.", "The values leave out spin–orbit coupling.", "The remaining notes are on the crystal's structure and ground state.", "The gap in r²SCAN is typically 20 to 30% too narrow, by our tests."], "structure": {"cell": {"a": 6.073, "b": 6.058, "c": 6.115, "beta": 112.23}, "sites": [["Ir", "4e", 0.2195, 0.0107, 0.2064], ["Si", "4e", 0.1518, 0.1384, 0.8237], ["Se", "4e", 0.3402, 0.6157, 0.1388]], "relaxed_in": "r²SCAN", "starting_structure": "a guess, made by putting other elements into another crystal's structure, and relaxing or resizing it with learned potentials", "slab": {"atoms": 36, "thickness_A": 16.9, "surface_cell": {"a": 6.06, "b": 6.11, "gamma": 90.0}}}, "values": {"surface_energy_J_per_m2": 0.77, "ionisation_energy_eV": 5.57, "electron_affinity_eV": 4.39, "ionisation_energy_hse06_eV": 5.78, "electron_affinity_hse06_eV": 4.17, "gap_at_face_eV": 0.86, "empty_surface_states_below_conduction_bottom_eV": 0.32, "tensile_surface_stress_averaged_over_directions_N_per_m": 2.6, "outer_atoms_move_out_from_slab_middle_A": {"Se": 0.08}}, "ground_state": {"method": "r²SCAN", "program": "dft", "energy_above_hull_meV_per_atom": 0, "magnetic_order": "none"}, "notes_on_the_results": {"notes": ["The band edges in HSE06 rest on its gap for the crystal, of 1.61 eV. In our tests on eight semiconductors of Ru or Ir, HSE06's gaps were 0.3 eV wider than measured on average, and r²SCAN's were the nearer in six."]}, "run_times": {"this_property": ["The learned potential PET-OMat, first guess at the structure, which DFT may not use (12 atoms): 8 s on 4 vCPUs (AMD EPYC).", "The learned potential PET-OMat, screening and relaxations of candidate slabs, 3 runs (at most 128 atoms): from 49 s (1 face) to 5.0 min (14 faces) on 16 vCPUs (AMD EPYC), summing to 7.3 min.", "r²SCAN relaxation in a fixed cell, 7 runs (cell with vacuum): from 14 s (24 atoms, 9 k-points, 5 steps) to 67 s (36 atoms, 36 k-points, 6 steps) on 16 vCPUs (AMD EPYC), summing to 3.3 min.", "r²SCAN single point, 8 runs: from 11 s (24 atoms, 16 k-points, cell with vacuum) to 76 s (36 atoms, 81 k-points, cell with vacuum) on 16 vCPUs (AMD EPYC), summing to 3.8 min.", "r²SCAN single point, 4 runs: from 14 s (12 atoms, 150 k-points) to 21 s (24 atoms, 9 k-points, cell with vacuum) on 4 vCPUs (AMD EPYC), summing to 74 s.", "r²SCAN single point with band energies, 2 runs (36 atoms, 25 k-points, cell with vacuum): 30 s (bands at 16 k-points) and 58 s (bands at 20 k-points) on 16 vCPUs (AMD EPYC).", "r²SCAN single point with band energies, 2 runs (12 atoms, bands at 1 k-point): 8 s (36 k-points) and 11 s (80 k-points) on 4 vCPUs (AMD EPYC).", "HSE06 single point with band energies (12 atoms, 80 k-points, bands at 8 k-points): 37 s on 16 vCPUs (AMD EPYC).", "HSE06 single point, 3 runs (24 atoms, cell with vacuum): from 43 s (9 k-points) to 95 s (16 k-points) on 16 vCPUs (AMD EPYC), summing to 3.1 min.", "Together these used 5.3 vCPU-hours.", "These runs were for 3 cuts of its faces together."]}}